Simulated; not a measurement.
{"formula": "MgCo2Mn4O12", "space_group": "C2", "property": "orbital make-up of the electronic states", "method": {"name": "r²SCAN+U+rVV10 (U = 2.3 eV on Co and 1.7 eV on Mn), with Löwdin's projections of the states", "program": "our DFT code", "known_error": "In our tests on eleven compounds of Cr to Ni, VASP's U, which acts on other orbitals than our DFT code's, gave the d states 1 to 9 points more of the valence edge, in one made the lowest empty state another band's, and moved the d states' centre up by up to 0.4 eV and the anion's p down by up to 0.6 in the five where those were compared, while another choice of orbitals often changes a share by 10 to 60% of itself."}, "notes": ["Our DFT code projects the states on free atoms' orbitals, made orthogonal by Löwdin's method, and our own script averages over energy, so counts and shares are approximate.", "A shell's centre is the mean energy of the middle 80% of its filled states, over all its element's atoms, and its marks are the means around their 10% and 90% points. Its count includes its share of the bonds, so a formally empty shell has one too.", "What a shell has below the lowest energy that is counted, as in the 2s bands of N, O and F, is left out, so its count can be short.", "Energies are from the valence-band top, and states are counted down to −12 eV. A shell may have gaps between its marks, so its centre is a mean and needn't be a level. Weight in a distant band can pull a mark far out, and the centre too.", "The U lowers the filled states of the shell that it acts on and raises the empty ones, so these figures depend on its size.", "The shares of the highest filled and the lowest empty state are means over any states that are degenerate with them. Those within 0.3 eV can differ, since a flatter band nearby can outweigh that state.", "The rest of the states lies in shells that aren't named, such as most elements' outer s, or in no orbital, as between the atoms. Most metals' empty p shells aren't projected on, so their neighbours' counts and shares take in part of that weight.", "The remaining notes are on the crystal's structure and ground state.", "In our tests on oxides, the gap in r²SCAN with a U missed measured ones by 0.5 eV on average, and was about as often too wide as too narrow.", "r²SCAN+U+rVV10 can choose the wrong magnetic order, or give one to a crystal that really has none."], "caution": "The crystal's structure or ground state is in some doubt; see the notes after the results.", "values": {"filled_shells": {"Co 3d": {"electrons_per_atom": 7.2, "centre_eV": -2.15, "lower_mark_eV": -5.2, "upper_mark_eV": -0.6}, "Mn 3d": {"electrons_per_atom": 4.8, "centre_eV": -4.15, "lower_mark_eV": -6.4, "upper_mark_eV": -1.6}, "O 2p": {"electrons_per_atom": 4.9, "centre_eV": -3.34, "lower_mark_eV": -5.8, "upper_mark_eV": -1.0}}, "shares_within_0.3_eV_of_the_valence_band_top_percent": {"O 2p": 62, "Co 3d": 24, "Mn 3d": 11, "the rest": 3}, "shares_within_0.3_eV_of_the_conduction_band_bottom_percent": {"Mn 3d": 50, "O 2p": 38, "Co 3d": 4, "the rest": 8}, "shares_of_the_highest_filled_state_percent": {"O 2p": 64, "Co 3d": 22, "Mn 3d": 11, "the rest": 3}, "shares_of_the_lowest_empty_state_percent": {"Mn 3d": 49, "O 2p": 31, "Co 3d": 10, "the rest": 11}, "other_spins_edge_below_the_valence_band_top_eV": 0.44, "other_spins_edge_above_the_conduction_band_bottom_eV": 0.61, "top_and_bottom_have_opposite_spins": false}, "structure": {"cell": {"a": 8.466, "b": 4.876, "c": 9.597, "beta": 99.4}, "sites": [["Mg", "2a", 0, -0.003, 0], ["Co", "4c", 0.2066, 0.1588, 0.2614], ["Mn", "4c", 0.0396, 0.6557, 0.2657], ["Mn", "4c", 0.128, 0.1585, 0.7346], ["O", "4c", 0.018, 0.3148, 0.1541], ["O", "4c", 0.0576, 0.9914, 0.3629], ["O", "4c", 0.1084, 0.4914, 0.6371], ["O", "4c", 0.1403, 0.8317, 0.8463], ["O", "4c", 0.1803, 0.8276, 0.1541], ["O", "4c", 0.2248, 0.4923, 0.3629]], "relaxed_in": "r²SCAN+U+rVV10 (U = 2.3 eV on Co and 1.7 eV on Mn)", "starting_structure": "a calculated one from the Alexandria database"}, "ground_state": {"method": "r²SCAN+U+rVV10", "program": "our DFT code", "energy_above_hull_meV_per_atom": 87, "magnetic_order": "ferromagnetic", "kind_of_order_is_decided_in_this_method": false}, "notes_on_the_results": {"notes": ["The remaining notes are on the crystal's structure and ground state.", "Another structure of this formula, one from the Materials Project in space group P1, lies 10 meV per atom below the crystal.", "The magnetic order is undecided, since the lowest states are too close to rank with confidence.", "The gap depends on the order: in r²SCAN+U+rVV10 and on the same k-points, another state, with opposed spins and no net moment, has a gap that is 0.09 eV wider."]}, "run_times": {"this_property": ["Our DFT code, r²SCAN+U+rVV10 single point with density of states (19 atoms, 108 k-points, 1,014-point k-mesh for the density of states, spin-polarised): 2.4 min on 16 vCPUs (AMD EPYC)."]}}